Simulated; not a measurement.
{"formula": "ScAu", "space_group": "Pm-3m", "property": "surface energy and work function", "of": {"face": "(1 1 1)", "terminations": ["Au, with Sc at 0.98 Å beneath it as cut", "Sc, with Au at 0.98 Å beneath it as cut"]}, "method": {"name": "r²SCAN on a slab", "program": "dft", "known_error": "In our r²SCAN tests, work functions were 0.2 eV too low on average and up to 0.7 (37 faces of 16 crystals), and five elements' mean surface energies within 21% of measurement; compounds' are untested."}, "notes": ["The surface stress is rough: in our test on one face of a metal, it went from 0.8 to 1.9 N/m with the mesh and the thickness.", "The cut breaks 30.3 Sc–Au (2.93 Å), 15.1 Au–Au (3.38 Å) and 15.1 Sc–Sc (3.38 Å) bonds per nm², for the two new faces together.", "The slab's two sides differ, so its energy and stress are their means, and any pair of numbers is in the order of the terminations.", "The slab is bare and stoichiometric. A learned potential (PET-OMat) chose its cut and starting positions, from which r²SCAN relaxed it, with its middle held. A reconstruction may have been missed, and no other thickness was tried.", "The values leave out spin–orbit coupling."], "values": {"mean_surface_energy_J_per_m2": 1.36, "work_function_eV": [3.76, 2.76], "mean_tensile_surface_stress_averaged_over_directions_N_per_m": 1.5, "outer_atoms_move_out_from_slab_middle_A": [{"Au": -0.33}, {"Sc": -0.16}]}, "structure": {"cell": {"a": 3.384}, "sites": [["Sc", "1a", 0, 0, 0], ["Au", "1b", 0.5, 0.5, 0.5]], "relaxed_in": "r²SCAN", "starting_structure": "a measured one from the Crystallography Open Database", "slab": {"atoms": 16, "thickness_A": 15.6, "surface_cell": {"a": 4.79, "b": 4.79, "gamma": 60.0}}}, "ground_state": {"method": "r²SCAN", "program": "dft", "energy_above_hull_meV_per_atom": 0, "magnetic_order": "none"}, "notes_on_the_results": {"notes": ["Another cut of this face gives 1.33 J/m²."]}, "run_times": {"this_property": ["The learned potential PET-OMat, first guess at the structure, which DFT may not use (2 atoms): 7 s on 4 vCPUs (Intel Xeon).", "The learned potential PET-OMat, screening and relaxations of candidate slabs, 3 runs (at most 112 atoms): from 18 s (1 face) to 32 s (7 faces) on 16 vCPUs, summing to 73 s.", "r²SCAN relaxation in a fixed cell, 5 runs (cell with vacuum): from 11 s (10 atoms, 121 k-points, 4 steps) to 74 s (32 atoms, 40 k-points, 6 steps) on 16 vCPUs (AMD EPYC), summing to 2.4 min.", "r²SCAN single point, 4 runs (cell with vacuum): from 17 s (16 atoms, 144 k-points) to 48 s (32 atoms, 84 k-points) on 16 vCPUs (AMD EPYC), summing to 1.9 min.", "r²SCAN single point, 6 runs: from 12 s (2 atoms, 5,120 k-points) to 53 s (4 atoms, 2,856 k-points) on 4 vCPUs (AMD EPYC), summing to 2.7 min.", "Together these used 99 vCPU-minutes.", "These runs were for 5 cuts of its faces together."]}}